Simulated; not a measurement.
{"fragment": "[CH3][N]1[Si]2[N]([CH3])[C]12[CH3]", "formula": "SiC4H9N2", "face": "Co(0001)", "about": "Part of a network of reactions for the thermal atomic layer deposition of Co on itself. The slab was cut from the crystal at rev-vdW-DF2's lattice (a = 2.478, c = 4.003 Å), and is 6.0 Å thick, with its lowest 50% of atoms held. It's a magnet in rev-vdW-DF2, with up to 1.7 μB on an atom, and the learned potentials that proposed its structures take no spin. In rev-vdW-DF2's tests of this slab with Cl, CO and an adatom, a finer k-mesh than the energies' moved an energy of adsorption by up to 0.02 eV (1.2%), a wider cell (where the site was the same) by 0.01 eV (0.7%), and more held layers by 0.02 eV (0.9%), where the percentages are of those energies' mean size. r²SCAN+rVV10 makes the clean slab a stronger magnet than rev-vdW-DF2 does (1.80 μB an atom against 1.67), and can stand apart on it: counted from CH₄ and H₂, it puts a C atom 0.67 eV higher, against at most 0.13 on the pure metals without spin.", "method": "Plane-wave PAW DFT. rev-vdW-DF2 made the structures and vibrations, from starts that learned potentials proposed, and r²SCAN+rVV10, optB88-vdW and RPBE are single points on those structures. optB88-vdW is close kin to rev-vdW-DF2, so their agreement shows little, and RPBE has no dispersion, so it binds large fragments too weakly. A star marks what is adsorbed. Each fragment is alone in its cell on a clean face, where a film that grows is crowded and rough. Energies are electronic, with no zero-point energy unless they say so. The slab is Co64, with its lowest 32 atoms held, in a cell of 0.85 nm² by 25 Å, with a dipole correction. Its k-mesh is 2×2 shifted for structures and 3×3 shifted for energies, which are extrapolated from a Gaussian smearing of 0.2 eV. Each energy had a search for lower electronic states. rev-vdW-DF2's also tested for a magnet, and the other methods have spin only where it found one. Free molecules and solids were relaxed in rev-vdW-DF2 too, in cells and meshes of their own, and each method has one cutoff for them and the slab. Atoms count as bonded within 1.22 times the sum of their covalent radii plus 0.1 Å, and hollows of different stacking aren't told apart. Wavenumbers are with the slab held still, so by the reduced mass the stretch of a bond to one of its atoms is too low, by up to about half where that atom is much the lighter.", "search": "The learned potential PET-MAD relaxed 112 starts, which were made by docking it at random sites. It then tried 96 changes to the lowest. Another learned potential relaxed 144 more starts. DFT relaxed 6 of the proposed structures.", "known_errors": ["Against 9 binding energies of H, O and small molecules on Ru, Rh and Ir, derived from measurements, the mean absolute error was 0.33 eV (29% of the mean size) in rev-vdW-DF2, 0.49 (43%) in r²SCAN+rVV10, 0.33 (29%) in optB88-vdW and 0.29 (25%) in RPBE. In rev-vdW-DF2, all of them were too strong. RPBE's error is mostly that of NH₃ and two alkanes, which it binds too weakly or not at all. In rev-vdW-DF2, 7 differences between them of over 0.2 eV (0.61 on average) were 25% off, and 100% had the right sign. So rev-vdW-DF2 missed our pass mark (0.2 eV and 25%, with differences under 50% off and 85% right in sign). Trends between faces are barely tested. No measured case had a halogen, a precursor or a large ligand, or was on Mo or a compound.", "A random 75 early fragments were searched again, about three times as hard and from another seed. In rev-vdW-DF2 that found a state over 0.1 eV lower (3% of a mean formation energy) in 6 of them, by at most 0.8 eV. The larger ones among them had had about 50 to 65 starts on PET-MAD, where later ones have 112."], "first_starts_that_became_something_else_on_PET-MAD": {"cyclo[C(CH3)N(CH3)SiN(CH3)]*": 24, "SiN(C(CH3)(NCH3))(CH3)*": 24}, "formation_energy_eV": {"reaction": "4 CH4(g) + 2 NH3(g) + SiH4(g) → [CH3][N]1[Si]2[N]([CH3])[C]12[CH3]* + 8.5 H2(g)", "rev-vdW-DF2": 2.26, "r²SCAN+rVV10": 2.92, "optB88-vdW": 2.24, "RPBE": 4.15, "range": "1.91 eV, 66% of their mean size (0.68 eV without RPBE)", "signs": "agree"}, "in_rev-vdW-DF2": {"bonded": "Si to 4 Co", "bonds_to_the_slab_Å": {"Si6–Co(s)": [2.19, 2.2, 2.78, 2.78]}, "own_bonds_Å": {"C1–N5": 1.44, "N5–Si6": 1.86, "Si6–N7": 1.86, "N7–C8": 1.44, "N5–C12": 1.34, "Si6–C12": 2.33, "N7–C12": 1.34, "C12–C13": 1.49}, "bader_charge_e": 0.54, "bader_charges_e": {"C1": 0.36, "N5": -1.41, "Si6": 1.39, "N7": -1.41, "C8": 0.36, "C12": 0.99, "C13": 0.02}, "work_function_eV": {"clean": 5.21, "with_it": 2.94}, "d_band_centre_of_the_bonded_atoms_when_clean_eV": -1.39, "moment_of_the_cell_μB": {"clean": 106.89, "with_it": 105.47}, "largest_move_of_a_slab_atom_Å": 0.07, "wavenumbers_cm-1": "35 36 40 46 52 77 87 119 151 154 162 250 253 267 308 546 559 590 590 792 917 1006 1063 1087 1108 1130 1137 1270 1352 1383 1400 1416 1427 1429 1431 1437 1440 1515 1531 2899 2901 2946 2959 2959 2969 2969 3009 3045", "poses_and_their_eV_above_it_on_the_structures_mesh": [["Si to 4 Co", 0.0], ["N to 1 Co (×2); Si to 3 Co; C to 1 Co", 0.28], ["N to 1 Co (×2); Si to 3 Co; C to 1 Co", 0.29]], "structure_Å": "C1 0.00 0.00 3.68; H2 -0.10 -0.59 2.75; H3 -0.84 -0.27 4.34; H4 0.95 -0.28 4.16; N5 -0.04 1.39 3.32; Si6 -0.06 2.46 1.79; N7 -0.03 3.53 3.31; C8 0.00 4.93 3.67; H9 -0.08 5.52 2.74; H10 0.94 5.21 4.17; H11 -0.85 5.20 4.32; C12 -0.01 2.47 4.12; C13 0.08 2.47 5.60; H14 -0.42 3.36 6.02; H15 1.13 2.50 5.92; H16 -0.38 1.56 6.02; Co(s) -0.06 0.33 0.00; Co(s) -1.36 2.45 0.02; Co(s) 1.24 2.45 0.02; Co(s) -0.06 4.59 0.01"}, "run_times": ["a search for a fragment's poses with the learned potential PET-MAD (80 atoms): 582 s on 16 vCPUs (Intel Xeon).", "relaxations with a learned potential, and not DFT (80 atoms): 30 s on one shared H100.", "rev-vdW-DF2 relaxation of a slab, 7 runs (64 to 80 atoms): 82 to 869 s each on 16 vCPUs (AMD EPYC, Intel Xeon).", "rev-vdW-DF2 single point on a slab, with a search for lower electronic states, 3 runs (64 to 80 atoms): 125 to 431 s each on 16 vCPUs (AMD EPYC, Intel Xeon).", "r²SCAN+rVV10 single point on a slab, with a search for lower electronic states, 2 runs (64 to 80 atoms): 301 to 1,053 s each on 16 vCPUs (AMD EPYC, Intel Xeon).", "optB88-vdW single point on a slab, with a search for lower electronic states, 2 runs (64 to 80 atoms): 136 to 253 s each on 16 vCPUs (AMD EPYC, Intel Xeon).", "RPBE single point on a slab, with a search for lower electronic states, 2 runs (64 to 80 atoms): 103 to 154 s each on 16 vCPUs (AMD EPYC).", "rev-vdW-DF2 force constants of an adsorbate by finite differences in the DFT code, 3 runs (80 atoms): 570 to 848 s each on 16 vCPUs (AMD EPYC)."]}